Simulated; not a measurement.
{"formula": "Ca(HSeO4)2·H2O", "space_group": "P2_1/c", "property": "electric field gradients and quadrupole couplings", "method": {"name": "r²SCAN+rVV10", "program": "dft", "known_error": "In our tests on 74 crystals, 83 quadrupole couplings of various elements lay typically 10% from the measured ones, and within 25% four times in five, though small ones can be far off."}, "notes": ["The gradients are for atoms at rest. Vzz is the tensor's principal value of largest size. A coupling is the size of eQVzz/h, for the isotope's tabulated quadrupole moment Q (Stone, IAEA, INDC(NDS)-0833, 2021). A site's number counts its element's sites in the structure's order.", "Our tests had no ²H. Where water or a CH₃, NH₃ or NH₄ group turns, a measured coupling is an average, and can be far smaller.", "The remaining notes are on the crystal's structure and ground state.", "The gap in r²SCAN+rVV10 is typically 20 to 30% too narrow, by our tests."], "caution": "Some of these results are doubtful; see the notes after them.", "values": {"sites": {"Ca": {"Vzz_1e21_V_per_m2": -1.76, "asymmetry": 0.61, "isotope": "43Ca", "quadrupole_coupling_size_MHz": 1.74, "highest_NQR_line_MHz": 0.358}, "H1": {"Vzz_1e21_V_per_m2": 3.65, "asymmetry": 0.12, "isotope": "2H", "quadrupole_coupling_size_MHz": 0.252, "highest_NQR_line_MHz": 0.197}, "H2": {"Vzz_1e21_V_per_m2": 3.56, "asymmetry": 0.12, "isotope": "2H", "quadrupole_coupling_size_MHz": 0.246, "highest_NQR_line_MHz": 0.192}, "H3": {"Vzz_1e21_V_per_m2": 2.73, "asymmetry": 0.17, "isotope": "2H", "quadrupole_coupling_size_MHz": 0.189, "highest_NQR_line_MHz": 0.15}, "H4": {"Vzz_1e21_V_per_m2": 2.37, "asymmetry": 0.19, "isotope": "2H", "quadrupole_coupling_size_MHz": 0.164, "highest_NQR_line_MHz": 0.131}, "Se1": {"Vzz_1e21_V_per_m2": 7.89, "asymmetry": 0.78}, "Se2": {"Vzz_1e21_V_per_m2": 7.87, "asymmetry": 0.38}, "O1": {"Vzz_1e21_V_per_m2": 17.9, "asymmetry": 0.16, "Vzz_axis": "towards a neighbouring Se", "isotope": "17O", "quadrupole_coupling_size_MHz": 11.1, "highest_NQR_line_MHz": 3.3}, "O2": {"Vzz_1e21_V_per_m2": 17.8, "asymmetry": 0.18, "Vzz_axis": "towards a neighbouring Se", "isotope": "17O", "quadrupole_coupling_size_MHz": 11.0, "highest_NQR_line_MHz": 3.28}, "O3": {"Vzz_1e21_V_per_m2": 17.2, "asymmetry": 0.1, "Vzz_axis": "towards a neighbouring Se", "isotope": "17O", "quadrupole_coupling_size_MHz": 10.7, "highest_NQR_line_MHz": 3.19}, "O4": {"Vzz_1e21_V_per_m2": 15.7, "asymmetry": 0.99, "isotope": "17O", "quadrupole_coupling_size_MHz": 9.73, "highest_NQR_line_MHz": 2.58}, "O5": {"Vzz_1e21_V_per_m2": -13.1, "asymmetry": 0.8, "Vzz_axis": "at 89° to the line to its nearest atom, an H", "isotope": "17O", "quadrupole_coupling_size_MHz": 8.09, "highest_NQR_line_MHz": 2.21}, "O6": {"Vzz_1e21_V_per_m2": 17.1, "asymmetry": 0.24, "Vzz_axis": "towards a neighbouring Se", "isotope": "17O", "quadrupole_coupling_size_MHz": 10.6, "highest_NQR_line_MHz": 3.14}, "O7": {"Vzz_1e21_V_per_m2": 15.3, "asymmetry": 0.91, "Vzz_axis": "at 56° to the line to its nearest atom, an H", "isotope": "17O", "quadrupole_coupling_size_MHz": 9.49, "highest_NQR_line_MHz": 2.55}, "O8": {"Vzz_1e21_V_per_m2": 18.3, "asymmetry": 0.08, "Vzz_axis": "towards a neighbouring Se", "isotope": "17O", "quadrupole_coupling_size_MHz": 11.4, "highest_NQR_line_MHz": 3.4}, "O9": {"Vzz_1e21_V_per_m2": 17.9, "asymmetry": 0.04, "Vzz_axis": "towards a neighbouring Se", "isotope": "17O", "quadrupole_coupling_size_MHz": 11.1, "highest_NQR_line_MHz": 3.32}}}, "structure": {"cell": {"a": 5.743, "b": 14.903, "c": 8.072, "beta": 92}, "sites": [["Ca", "4e", 0.2221, 0.1038, 0.0766], ["H", "4e", 0.1471, 0.2003, 0.5001], ["H", "4e", 0.1627, 0.205, 0.6919], ["H", "4e", 0.2586, 0.5086, 0.9639], ["H", "4e", 0.4861, 0.7043, 0.9083], ["Se", "4e", 0.239, 0.5765, 0.2193], ["Se", "4e", 0.2787, 0.6324, 0.7089], ["O", "4e", 0.0041, 0.6358, 0.1824], ["O", "4e", 0.0235, 0.665, 0.6385], ["O", "4e", 0.2041, 0.5259, 0.3972], ["O", "4e", 0.2462, 0.0119, 0.5818], ["O", "4e", 0.2348, 0.2281, 0.5925], ["O", "4e", 0.2743, 0.5258, 0.7596], ["O", "4e", 0.3146, 0.6887, 0.8929], ["O", "4e", 0.4783, 0.6338, 0.2164], ["O", "4e", 0.4962, 0.6589, 0.5971]], "relaxed_in": "r²SCAN+rVV10", "starting_structure": "a calculated one from the Materials Project"}, "ground_state": {"method": "r²SCAN+rVV10", "program": "dft", "energy_above_hull_meV_per_atom": 1, "magnetic_order": "none"}, "notes_on_the_results": {"notes": ["By Löwdin's projections, O1's p orbital along the axis of Vzz holds 1.36 electrons, and the two across it 1.80 each on average; O8's p orbital along the axis of Vzz holds 1.35 electrons, and the two across it 1.79 each on average; O9's p orbital along the axis of Vzz holds 1.36 electrons, and the two across it 1.80 each on average. These counts move charge from anions to cations, so they compare only between sites with like neighbours, and to about 0.03 electron. In our tests such counts followed large changes of a gradient, but not always those of about 10%.", "Where the asymmetry is near 1, Vzz's sign and axis say little."]}, "run_times": {"this_property": ["r²SCAN+rVV10 single point with electric field gradients (64 atoms, 60 k-points): 23 s on 16 vCPUs (AMD EPYC).", "r²SCAN+rVV10 single point (64 atoms, 60 k-points): 45 s on 16 vCPUs (AMD EPYC).", "Together these used 18 vCPU-minutes."]}}